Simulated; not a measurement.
{"formula": "CaMg3O4", "space_group": "Cmmm", "property": "band gap under pressure", "method": {"name": "r²SCAN, from cells of slightly less and more volume with the shape and atoms relaxed, at 0 K", "program": "dft", "known_error": "In our tests of r²SCAN on nine mostly stiff crystals without moments, the gap's dE/d ln V was on average 1.0 eV from the measured one and its dE/dP 7 meV per GPa, though a soft crystal's error per GPa can be many times that."}, "notes": ["The remaining notes are on the crystal's structure and ground state.", "The gap in r²SCAN is typically 20 to 30% too narrow, by our tests."], "structure": {"cell": {"a": 6.194, "b": 8.747, "c": 3.089}, "sites": [["Ca", "2a", 0, 0, 0], ["Mg", "2b", 0.5, 0, 0], ["Mg", "4f", 0.25, 0.25, 0.5], ["O", "4h", 0.268, 0, 0.5], ["O", "4i", 0, 0.2588, 0]], "relaxed_in": "r²SCAN", "starting_structure": "a calculated one from the Alexandria database"}, "values": {"gap_slope_with_pressure_meV_per_GPa": 57.0, "gap_slope_with_log_volume_eV": -8.49, "least_direct_gap_slope_with_log_volume_eV": -8.49, "hydrostatic_bulk_modulus_GPa": 149}, "ground_state": {"method": "r²SCAN", "program": "dft", "energy_above_hull_meV_per_atom": 97, "band_gap_eV": 4.97, "magnetic_order": "none"}, "notes_on_the_results": {"notes": ["With 2% less and more volume (steps of 0.02 in ln V), and the shape and atoms relaxed, the pressure changes by +3.10 and −2.86 GPa, which is a bulk modulus of 149 GPa. Each 1% of volume changes a by 0.33%, b by 0.33% and c by 0.34%.", "The r²SCAN gap changes by +171 meV when squeezed and by −168 meV when stretched, so dE/d ln V is −8.49 eV and dE/dP is 57.0 meV per GPa.", "The gap stays direct, so the least direct gap has nearly the same slope."]}, "run_times": {"this_property": ["r²SCAN relaxation in a fixed cell, 6 runs (8 atoms, 432 k-points): from 5 s to 9 s (both of those: 3 steps) on 16 vCPUs (AMD EPYC), summing to 38 s.", "r²SCAN single point with band energies, 3 runs (8 atoms, 120 k-points): from 9 s (bands at 72 k-points) to 9 s (bands at 63 k-points) on 4 vCPUs (AMD EPYC), summing to 27 s.", "Together these used 12 vCPU-minutes."]}}